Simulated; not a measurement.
{"molecule": "Co(O)H2", "what": "The cross section and rate for the ionisation of dihydridooxocobalt by electrons, with its polarisability, in the gas", "formula": "H2CoO", "about": "Each species is calculated as one molecule in vacuum, in its lowest form found. Molecules are chosen to fill series, and some have never been made.", "series": ["The ions of M(O)H2, in the gas", "The ions of Co(O)X2, in the gas", "The ions of Co(O)Hₙ, in the gas"], "method": {"structure": "The lowest form found of the neutral, a doublet, from starts that the learned potential OrbMol-v2 proposed. It was relaxed in ωB97X-D3(BJ), in PySCF.", "cross_section": "The binary-encounter-Bethe (BEB) model of Kim and Rudd (Phys. Rev. A 50, 3954), a formula with no fitted constant, on the binding and kinetic energies of Hartree–Fock orbitals from PySCF 2.15.1. Those are in def2-TZVP. The level with the largest share (86%) of the orbital that ωB97X-D3(BJ)'s ion lacks is moved to ωB97M-V's vertical ionisation energy, as is any that lies above that, and the others keep Hartree–Fock's energies, which are often too deep. The rates depend strongly on those levels, so they're rougher than the peak. It's the total over all the ions that a collision gives, but leaves out excitation followed by autoionisation. Orbitals of like energies are listed together. Atoms beyond Ne have that basis uncontracted, and SBKJC core potentials, after Huo and Kim (Chem. Phys. Lett. 319, 576). Ionisation from those cores is left out.", "on_G₀W₀'s_levels": "The same sum, on ωB97X-D3(BJ)'s orbitals in that basis, with their binding energies from PySCF's G₀W₀ (density-fitted, by analytic continuation), and with no level moved. Each estimates a band of the photoelectron spectrum, without spin–orbit coupling, though beyond about 20 eV a real band often breaks up into satellites. Levels that DFT puts deeper than 40 eV only keep DFT's energies, and are marked so. A level's make-up is Löwdin's, in the free atoms' orbitals. Each spin has levels of its own, which only roughly stand for the ion's multiplets.", "dipole_and_polarisability": "ωB97M-V without its VV10 term, in PySCF, with all electrons in x2c-TZVPPall and diffuse functions. The polarisability is the electronic part alone, from the dipole in small static fields."}, "checks_against_measurements": ["On 1 measured peak cross section of a transition metal's compound, BEB on Hartree–Fock's levels is off by 0.30 Å² (2.0%), but that is too few to judge. BEB on G₀W₀'s levels is off by 9.7%.", "The rates, and the cross sections away from the peak, aren't checked.", "On 23 measured first photoelectron bands of transition metals' compounds (mostly closed shells), G₀W₀ is off by a mean of 0.25 eV (2.6%) and at most 0.7 eV, which passes the limit of 5% that was set beforehand. Their deeper levels aren't checked.", "On 16 measured polarisabilities (of hydrides, halides, three metallocenes and OsO4), ωB97M-V is off by a mean of 0.31 Å³ (3.6%), which passes the limit of 6% that was set beforehand, as do its trends. It had no case like this one, so this counts as unchecked."], "doubts": ["Some of these results are doubtful; see the notes after them."], "vertical_ionisation_energy_eV": {"ωB97M-V": 9.8, "PBE0-D3(BJ)": 9.65, "r²SCAN-D4": 9.51, "B2GP-PLYP-D3(BJ)": 9.51, "CCSD(T)": 9.57}, "Hartree–Fock_orbitals_[binding_eV,kinetic_eV,electrons]": [[10.9, 34.5, 1], [11.8, 72.7, 1], [12.8, 71.8, 1], [13.2, 113.3, 1, "moved to the ionisation energy"], [13.6, 43.6, 1], [14.0, 124.2, 1], [15.2, 33.2, 1], [16.2, 122.9, 1], [17.3, 150.5, 1], [18.1, 94.2, 1], [18.4, 208.0, 2], [19.3, 198.5, 2], [20.3, 201.6, 1], [32.1, 85.7, 1], [35.9, 86.4, 1], [78.6, 113.7, 3], [87.2, 116.0, 3], [122.5, 60.2, 1], [129.8, 60.9, 1], [559.4, 794.5, 2]], "BEB_cross_section_Å²": {"10 eV": 0.00528, "12 eV": 0.127, "15 eV": 0.544, "20 eV": 1.47, "30 eV": 2.97, "50 eV": 4.38, "70 eV": 4.88, "100 eV": 5.05, "200 eV": 4.53, "500 eV": 3.02, "1000 eV": 1.95}, "its_peak": {"eV": 100, "Å²": 5.05}, "BEB_rate_coefficient_for_Maxwellian_electrons_m³_per_s": {"kT = 2 eV": {"with_the_methods'_highest_and_lowest_ionisation_energies": [9e-17]}, "kT = 3 eV": {"with_the_methods'_highest_and_lowest_ionisation_energies": [7.8e-16]}, "kT = 5 eV": {"with_the_methods'_highest_and_lowest_ionisation_energies": [5.4e-15]}}, "on_G₀W₀'s_levels": {"G₀W₀_levels_[binding_eV,kinetic_eV,electrons,make-up]": [[9.7, 131.0, 1, "46% O 2p, 42% Co 3d"], [10.2, 122.1, 1, "53% O 2p, 35% Co 3d"], [10.6, 125.0, 1, "65% O 2p, 30% Co 3d"], [10.7, 172.9, 1, "76% Co 3d, 22% O 2p"], [11.5, 170.3, 1, "75% Co 3d"], [12.4, 122.1, 1, "50% Co 3d, 47% O 2p"], [12.6, 108.6, 1, "54% Co 3d, 43% H 1s"], [12.8, 135.2, 1, "65% Co 3d, 30% H 1s"], [12.9, 72.7, 1, "41% H 1s, 25% Co 3d"], [13.2, 134.1, 1, "59% Co 3d, 39% O 2p"], [13.3, 36.7, 1, "52% H 1s, 20% O 2p"], [13.8, 116.1, 1, "43% O 2p, 41% Co 3d"], [13.8, 145.1, 1, "65% Co 3d, 31% O 2p"], [14.0, 124.8, 1, "49% Co 3d, 34% O 2p"], [14.5, 156.6, 1, "64% Co 3d, 33% O 2p"], [28.5, 86.9, 2, "88% O 2s"], [70.3, 114.3, 4, "99% Co 3p", "DFT's"], [71.1, 114.9, 1, "100% Co 3p", "DFT's"], [72.6, 114.7, 1, "99% Co 3p", "DFT's"], [108.9, 60.3, 2, "98% Co 3s", "DFT's"], [523.7, 793.9, 2, "100% O 1s", "DFT's"]], "BEB_cross_section_Å²": {"10 eV": 0.00599, "12 eV": 0.157, "15 eV": 0.741, "20 eV": 1.93, "30 eV": 3.57, "50 eV": 5.18, "70 eV": 5.79, "100 eV": 6.06, "200 eV": 5.56, "500 eV": 3.77, "1000 eV": 2.43}, "its_peak": {"eV": 107, "Å²": 6.07}, "BEB_rate_coefficient_for_Maxwellian_electrons_m³_per_s": {"kT = 2 eV": 1.1e-16, "kT = 3 eV": 9.8e-16, "kT = 5 eV": 6.8e-15, "kT = 10 eV": 3.6e-14}, "agreement": "Its first level, at 9.74 eV, is within 1% of ωB97M-V's vertical ionisation energy without its spin–orbit shift. Its peak is 20% above that on Hartree–Fock's levels, and its rate at kT = 3 eV is 31% above theirs."}, "in_ωB97M-V": {"dipole_moment_D": 3.24, "mean_polarisability_Å³": 5.34}, "atoms_in_ωB97X-D3(BJ)_Å": "Co 0.000 0.000 0.000; O 1.219 -0.754 -0.554; H 0.433 1.358 0.251; H -0.135 -0.397 1.385", "notes_on_the_results": {"doubts": ["Hartree–Fock's electronic state is only partly like DFT's, so the sum on its levels is rougher than usual.", "In the reference determinant of CCSD(T), Co(O)H2 is a mixture of spins (⟨S²⟩ is 1.33, against 0.75 for a pure doublet), which makes CCSD(T) and B2GP-PLYP-D3(BJ) less sure.", "One start of Co(O)H2 rearranged or fell apart, and ended 0.9 eV lower in the search's def2-SVP. The values are for the intact form.", "In the reference determinant of CCSD(T), Co(O)H2⁺ at the neutral's structure is a mixture of spins (⟨S²⟩ is 2.45, against 2.00 for a pure triplet), which makes CCSD(T) and B2GP-PLYP-D3(BJ) less sure."]}, "run_times": ["ωB97X-D3(BJ) relaxations of a neutral species, with its vibrations, and its single points in four functionals and with spin–orbit coupling, and its ions at that structure, its Hartree–Fock orbitals and its dipole in small fields, in PySCF (4 atoms): 354 s on 4 vCPUs (AMD EPYC).", "ωB97X-D3(BJ) single points of a neutral and its cation, with the neutral's Hartree–Fock orbitals and G0W0 levels, in PySCF (4 atoms): 42 s on 4 vCPUs (AMD EPYC)."]}